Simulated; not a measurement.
{"formula": "SrAg2ZrF8", "space_group": "Pmmm", "property": "spin–orbit splittings at the band edges", "method": {"name": "r²SCAN with spin–orbit coupling", "program": "dft", "known_error": "In our tests on 11 semiconductors with no atom heavier than tellurium, r²SCAN's split-off energies were typically 5% under the measured ones (in Carrier and Wei, arXiv:cond-mat/0403409), while its gaps are usually too narrow, and its spin splittings have had only one test against measurement (Sakano et al., arXiv:1205.3005)."}, "notes": ["The bands, and so the gap, were made self-consistent with spin–orbit coupling, with no atom moved.", "The crystal has an inversion, which with time reversal keeps every level twofold, so no band's spins are split.", "Coordinates of k are in the reciprocal axes of the conventional cell.", "The remaining notes are on the crystal's structure and ground state.", "r²SCAN puts Cu's and Ag's filled d levels too high, so such a compound's gap is typically 1 to 2 eV too narrow, and can close."], "structure": {"cell": {"a": 3.824, "b": 5.863, "c": 7.816}, "sites": [["Ag", "2q", 0, 0, 0.2437], ["Sr", "1f", 0.5, 0.5, 0], ["Zr", "1h", 0.5, 0.5, 0.5], ["F", "2m", 0, 0.2518, 0], ["F", "2n", 0, 0.3037, 0.5], ["F", "4v", 0.5, 0.285, 0.2909]], "relaxed_in": "r²SCAN", "starting_structure": "a calculated one from the Alexandria database"}, "values": {"r²SCAN_gap_without_the_coupling_eV": 2.94, "r²SCAN_gap_with_the_coupling_eV": 2.86, "valence_top_at": "zone-boundary point k = (0.5, 0, 0.5)", "conduction_bottom_at": "Γ", "valence_spin_splitting_meV": 0, "valence_spin_splitting_coefficient_α_eV_Å": 0, "conduction_spin_splitting_meV": 0, "conduction_spin_splitting_coefficient_α_eV_Å": 0}, "ground_state": {"method": "r²SCAN", "program": "dft", "energy_above_hull_meV_per_atom": 70, "magnetic_order": "none"}, "notes_on_the_results": {"notes": ["Without the coupling, neither edge is a threefold level that lies clear of the other bands, so no split-off energy is given."]}, "run_times": {"this_property": ["r²SCAN+SOC single point with band energies (12 atoms, 48 k-points, with a search for the band edges over many further k-points): 8 s on 16 vCPUs (AMD EPYC)."]}}